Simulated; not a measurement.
{"formula": "BaNi3(CO3)4", "space_group": "R32", "property": "band gap and magnetic moments under pressure", "method": {"name": "r²SCAN+U (U = 2.4 eV on Ni), from cells of slightly less and more volume with the shape and atoms relaxed, at 0 K", "program": "dft", "known_error": "In our tests of r²SCAN on nine mostly stiff crystals without moments, the gap's dE/d ln V was on average 1.0 eV from the measured one and its dE/dP 7 meV per GPa, though a soft crystal's error per GPa can be many times that, and those tests say nothing of a magnet's slopes."}, "notes": ["The remaining notes are on the crystal's structure and ground state.", "In our tests on oxides of divalent Mn or Ni, the gap in r²SCAN with a U was mostly too narrow, by up to 1.8 eV.", "r²SCAN+U can choose the wrong magnetic order, or give one to a crystal that really has none."], "values": {"gap_slope_with_pressure_meV_per_GPa": 33.4, "gap_slope_with_log_volume_eV": -3.63, "least_direct_gap_slope_with_log_volume_eV": -3.77, "log_moment_slope_with_log_volume": 0.0, "hydrostatic_bulk_modulus_GPa": 109}, "structure": {"cell": {"a": 9.6, "c": 8.046}, "sites": [["Ba", "3a", 0, 0, 0], ["Ni", "9d", 0.5484, 0, 0], ["C", "3b", 0, 0, 0.5], ["C", "9e", 0.4496, 0, 0.5], ["O", "9e", 0.5863, 0, 0.5], ["O", "9e", 0.8652, 0, 0.5], ["O", "18f", 0.0115, 0.2146, 0.2013]], "relaxed_in": "r²SCAN+U (U = 2.4 eV on Ni)", "starting_structure": "a calculated one from the Alexandria database"}, "ground_state": {"method": "r²SCAN+U", "program": "dft", "energy_above_hull_meV_per_atom": 66, "band_gap_eV": 3.57, "magnetic_order": "antiferromagnetic"}, "notes_on_the_results": {"notes": ["With 2% less and more volume (steps of 0.02 in ln V), and the shape and atoms relaxed, in the same magnetic order, the pressure changes by +2.27 and −2.08 GPa, which is a bulk modulus of 109 GPa. Each 1% of volume changes a by 0.17% and c by 0.66%.", "The r²SCAN+U gap changes by +70 meV when squeezed and by −76 meV when stretched, so dE/d ln V is −3.63 eV and dE/dP is 33.4 meV per GPa.", "The least direct gap changes by +72 meV when squeezed and by −79 meV when stretched, so its dE/d ln V is −3.77 eV and its dE/dP is 34.7 meV per GPa.", "The integral of the spin density's size, which is 0.30 μB per atom, changes by −0.01% when squeezed and by 0.00% when stretched, so d ln m/d ln V is 0.00."]}, "run_times": {"this_property": ["r²SCAN+U relaxation in a fixed cell, 5 runs (40 atoms, 108 k-points, spin-polarised): from 33 s (2 steps) to 69 s (6 steps) on 16 vCPUs (AMD EPYC), summing to 4.3 min.", "r²SCAN+U single point with band energies, 3 runs (40 atoms, 108 k-points, bands at 25 k-points, spin-polarised): 39 to 41 s each on 16 vCPUs (AMD EPYC), summing to 2.0 min.", "Together these used 1.7 vCPU-hours."]}}